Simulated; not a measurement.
{"material": "amorphous Al₂O₃", "defect": "Os in place of Al", "method": "These results are calculated by density functional theory, in the hybrid HSE06 unless a key names another functional. The film is modelled by 6 periodic cells, with no surface, which were chosen from 8 for a low energy and a wide gap. First the learned potential PET-MAD-S 1.6 quenched them from the melt at about 60 K/ps, with springs to keep hot anions from pairing. r²SCAN then aged each by keeping whichever of over 100 local disturbances lowered it, and r²SCAN+rVV10 relaxed it to zero stress. Plain r²SCAN then relaxed its atoms once more. Each site is a random Al atom of a cell. The film only relaxes about the defect, and isn't melted or annealed with it, so an impurity that was there during growth may be bonded otherwise. Our plane-wave PAW DFT code relaxed each charge at fixed volume and spin, first in r²SCAN (500 eV) from distorted starts and from the neighbouring charges' structures, and then in HSE06 (450 eV) from the best of those, at the k-point (¼, ¼, ¼), with Γ too for the band edges. Spin–orbit coupling and zero-point motion are left out. Charged cells have Kumagai and Oba's correction, and vertical levels that of Gake et al., both in our own code, with the film's dielectric constants from perturbation theory in r²SCAN, at Γ in one to three of its cells.", "known_error": "In our tests, mostly on vacancies, H and main-group guests in oxides and nitrides, a site's thermodynamic level in HSE06 moved by 0.05 eV in VASP at the same structures (root mean square), by 0.2 in a cell four times as large, and by 0.2 with 60% more starts, which moved a mean of six sites by 0.1. Most hardly moved, and a few by 1 eV or more. Those starts moved HSE06's vertical levels by 0.4 eV, and formation energies in both HSE06 and r²SCAN by 0.2, apart from two sites in Si₃N₄. Where we compared them, HSE06's gaps of such cells lay from about 1.5 eV under measured ones (SiO₂ and AlN) to about 1 over (Nb₂O₅), so whether a level near an edge is in a real film's gap isn't settled.", "check_against_measurements": "In HSE06, eleven vertical levels in amorphous oxides were 0.9 eV from measured absorption, photoemission and detrapping energies (root mean square), which misses our bar of 0.6, though an absorption also has the attraction that these leave out. The error in a change was 1.2 eV, against 2.1 for predicting none. HSE06's thermodynamic levels in two silicate glasses failed against redox potentials in melts: under 80% of pairs were in order, and changes were worse than predicting none. A melt compensates each charge and these cells don't, and the errors follow the defect's charge, by about 1 eV for each unit.", "definitions": "A level is the Fermi level at which two relaxed charges are equal in energy, whatever barrier lies between them. A vertical level keeps the atoms of its first charge, and has no attraction between electron and hole. Each method's edges are its own highest filled and lowest empty levels of the same cell with nothing added. They can be tail states, and they and the film's own traps can lie on the miscoordinated atoms that a fast quench leaves. U is the level at which a charge gains an electron less that at which it loses one. It is given only at sites where every carrier is on or beside the defect, and the spin on the Os changes in both steps with no bond between anions made or broken, so its mean needn't be the difference of the mean levels. A carrier counts as spread if under about half of it lies in a sphere of 15 atoms' volume. So small a cell can't hold a shallow, hydrogen-like state. A state with no unpaired electron is spin-restricted. Each method has its own state of each charge, which is the lowest that it found, except that one with a spread carrier has to be 0.7 eV lower to count, and one with a carrier trapped elsewhere 0.5 eV. Charges that weren't tried can be lower, as the film itself can trap further carriers. A bond is any contact within 0.45 Å of the covalent radii's sum that no third atom bridges at over 80°. Formation energies have the Fermi level at the method's own valence edge, and exchange atoms with hcp Os and fcc Al. They leave out what the glass itself gained, where undoing the defect shows a gain. If the Os held all the change, its formal valence would be the charge plus 3. An atom's spin or share is that in its Voronoi cell.", "charges_tried": ["+3", "+2", "+1", "0", "−1"], "site": "2 of 6", "place_angstrom": [1.17, 6.33, 0.69], "bonds_of_the_Al_that_was_there_in_r2scan": "O at 1.79, O at 1.83, O at 1.85, O at 1.86, O at 1.87 Å", "the_host_cells_atoms_by_number_of_bonds_in_r2scan": {"Al": {"4": 15, "5": 23, "6": 6}, "O": {"3": 53, "4": 13}}, "structure_before_relaxing_made_from_the_r2scan_host": {"lattice_angstrom": [[10.613, 0.201, -0.081], [0.205, 10.437, 0.081], [-0.082, 0.079, 10.507]], "positions_angstrom": {"Al1": [0.09, 1.56, 0.84], "Al2": [10.36, 4.73, 2.03], "Al3": [6.08, 9.12, 5.41], "Al4": [9.08, 7.19, 0.72], "Al5": [10.92, 10.19, 6.19], "Al6": [1.1, 4.56, 4.69], "Al7": [6.62, 8.23, 0.24], "Al8": [9.06, 8.56, 5.36], "Al9": [4.14, 3.89, 6.07], "Al10": [7.08, 5.2, 1.77], "Al11": [8.58, 2.74, 2.85], "Al12": [2.58, 0.48, 10.49], "Al13": [9.51, 4.34, 10.03], "Al14": [2.22, 7.5, 3.26], "Al15": [2.23, 0.08, 2.8], "Al16": [2.49, 2.92, 2.47], "Al17": [5.13, 1.25, 6.06], "Al18": [7.21, 7.86, 8.08], "Al19": [0.53, 5.56, 7.91], "Al20": [8.42, 10.6, 7.16], "Al21": [1.73, 3.21, 9.79], "Al22": [7.7, 0.56, 4.2], "Al23": [4.94, 3.39, 0.65], "Al24": [4.23, 6.46, 1.15], "Al25": [4.42, 6.78, 4.52], "Al26": [8.57, 10.39, 1.24], "Al27": [3.4, 0.84, 7.99], "Al28": [3.11, 9.39, 5.75], "Al29": [7.22, 7.48, 3.51], "Al30": [3.38, 5.25, 9.05], "Al31": [4.31, 8.61, 8.99], "Al32": [5.32, 0.55, 1.58], "Al33": [9.28, 2.84, 5.79], "Al34": [1.35, 7.0, 5.89], "Al35": [0.6, 8.96, 0.97], "Al36": [8.89, 1.88, 8.99], "Al37": [0.77, 8.59, 8.83], "Al38": [8.07, 4.79, 7.88], "Al39": [5.87, 0.5, 9.29], "Al40": [1.98, 2.05, 5.36], "Al41": [5.67, 2.74, 3.42], "Al42": [5.21, 6.2, 7.2], "Al43": [8.29, 5.3, 4.63], "O44": [8.32, 8.74, 7.01], "O45": [2.55, 9.13, 3.89], "O46": [5.61, 7.96, 4.1], "O47": [4.9, 7.86, 0.37], "O48": [7.68, 9.16, 4.2], "O49": [2.32, 1.61, 3.64], "O50": [1.3, 4.11, 2.92], "O51": [4.42, 4.56, 7.69], "O52": [2.65, 3.84, 5.13], "O53": [8.09, 3.51, 9.12], "O54": [4.93, 5.49, 5.53], "O55": [3.56, 0.18, 1.6], "O56": [6.92, 5.65, 3.52], "O57": [7.93, 7.68, 9.81], "O58": [6.89, 6.04, 7.9], "O59": [4.64, 10.19, 5.4], "O60": [0.76, 0.08, 1.77], "O61": [8.58, 7.0, 4.72], "O62": [9.1, 1.82, 7.19], "O63": [3.36, 1.94, 6.51], "O64": [9.35, 4.43, 3.54], "O65": [6.83, 9.94, 0.89], "O66": [7.57, 0.63, 8.7], "O67": [8.4, 4.39, 6.17], "O68": [5.33, 2.82, 5.15], "O69": [6.1, 9.01, 8.99], "O70": [10.71, 7.76, 10.08], "O71": [4.14, 6.87, 8.51], "O72": [3.13, 7.54, 5.64], "O73": [3.75, 6.57, 2.88], "O74": [10.49, 2.8, 9.6], "O75": [10.85, 8.54, 5.49], "O76": [1.85, 2.16, 0.93], "O77": [9.48, 8.92, 1.32], "O78": [8.15, 2.31, 4.53], "O79": [1.4, 6.33, 4.22], "O80": [1.78, 4.55, 8.55], "O81": [2.77, 6.14, 10.64], "O82": [0.5, 5.4, 6.19], "O83": [0.35, 2.83, 5.37], "O84": [1.73, 7.82, 1.67], "O85": [5.88, 7.9, 6.69], "O86": [1.59, 0.27, 5.76], "O87": [7.36, 7.29, 1.71], "O88": [10.36, 6.49, 1.81], "O89": [0.6, 4.6, 0.35], "O90": [8.48, 0.91, 2.59], "O91": [5.16, 1.19, 7.84], "O92": [9.6, 5.42, 8.55], "O93": [9.32, 0.88, 0.03], "O94": [9.36, 10.47, 5.44], "O95": [4.26, 3.12, 2.33], "O96": [1.21, 7.22, 7.77], "O97": [6.96, 3.41, 2.33], "O98": [9.81, 3.02, 1.61], "O99": [6.74, 0.37, 5.86], "O100": [2.28, 1.61, 9.1], "O101": [5.49, 5.13, 0.93], "O102": [5.94, 1.0, 3.18], "O103": [5.6, 1.76, 0.26], "O104": [8.56, 5.19, 0.74], "O105": [3.3, 9.5, 7.62], "O106": [3.5, 3.78, 10.14], "O107": [4.25, 10.33, 9.73], "O108": [1.6, 9.6, 10.1], "O109": [10.49, 9.99, 7.86], "Os110": [1.17, 6.33, 0.69]}}, "gap_in_hse06_ev": 5.55, "gap_in_r2scan_ev": 4.45, "levels": [{"charges": "+3/+2", "above_valence_edge_in_hse06_ev": 0.14, "below_conduction_edge_in_hse06_ev": 5.41, "above_valence_edge_in_r2scan_ev": -0.39}, {"charges": "+2/+1", "above_valence_edge_in_hse06_ev": 1.89, "below_conduction_edge_in_hse06_ev": 3.66, "above_valence_edge_in_r2scan_ev": 1.27}, {"charges": "+1/0", "above_valence_edge_in_hse06_ev": 2.88, "below_conduction_edge_in_hse06_ev": 2.67, "above_valence_edge_in_r2scan_ev": 1.91}, {"charges": "0/−1", "above_valence_edge_in_hse06_ev": 4.08, "below_conduction_edge_in_hse06_ev": 1.47, "above_valence_edge_in_r2scan_ev": 3.25}], "vertical_levels": [{"from_charge": "+3", "to_charge": "+2", "above_valence_edge_in_hse06_ev": 1.31, "below_conduction_edge_in_hse06_ev": 4.25}, {"from_charge": "+2", "to_charge": "+3", "above_valence_edge_in_hse06_ev": -0.9, "below_conduction_edge_in_hse06_ev": 6.45, "notes_on_hse06": ["Here it lies within the valence band."]}, {"from_charge": "+2", "to_charge": "+1", "above_valence_edge_in_hse06_ev": 3.02, "below_conduction_edge_in_hse06_ev": 2.53}, {"from_charge": "+1", "to_charge": "+2", "above_valence_edge_in_hse06_ev": 0.76, "below_conduction_edge_in_hse06_ev": 4.79}, {"from_charge": "+1", "to_charge": "0", "above_valence_edge_in_hse06_ev": 4.6, "below_conduction_edge_in_hse06_ev": 0.96}, {"from_charge": "0", "to_charge": "+1", "above_valence_edge_in_hse06_ev": 1.13, "below_conduction_edge_in_hse06_ev": 4.42}, {"from_charge": "0", "to_charge": "−1", "above_valence_edge_in_hse06_ev": 5.19, "below_conduction_edge_in_hse06_ev": 0.36}, {"from_charge": "−1", "to_charge": "0", "above_valence_edge_in_hse06_ev": 2.94, "below_conduction_edge_in_hse06_ev": 2.61}], "u_by_charge_in_hse06_ev": {"+2": 1.74, "+1": 1.0, "0": 1.2}, "states_in_hse06": [{"charge": "+3", "unpaired_electrons": 2, "carriers": "on or beside the defect", "lowest_of_the_charges_tried_at_fermi_levels": "below 0.14 eV", "formation_energy_in_r2scan_ev": 5.48, "correction_included_in_hse06_ev": 2.43, "bonds_of_the_added_Os": "O at 1.80, O at 1.84, O at 1.89, O at 1.91, O at 1.92, O at 2.08 Å", "atoms_with_most_spin": [{"atom": "Os110", "spin": 1.32}, {"atom": "O70", "spin": 0.19, "from_the_added_atom_angstrom": 1.9, "bonds": "Os at 1.89, Al at 1.96, Al at 2.06 Å"}, {"atom": "O81", "spin": 0.14, "from_the_added_atom_angstrom": 1.8, "bonds": "Al at 1.80, Os at 1.84, Al at 2.19 Å"}], "other_minima": [{"uncorrected_energy_over_this_in_hse06_ev": 0.22, "unpaired_electrons": 0}, {"uncorrected_energy_over_this_in_hse06_ev": 0.26, "unpaired_electrons": 2}, {"uncorrected_energy_over_this_in_hse06_ev": 0.74, "unpaired_electrons": 4, "carriers": "some trapped elsewhere in the film"}], "unpaired_electrons_tried_in_either_method": [0, 2, 4], "starts": {"HSE06": 4, "r²SCAN": 18}, "largest_force_ev_per_angstrom": 0.012, "relaxed_positions_of_atoms_that_moved_over_0.15_angstrom": {"Al2": [10.2, 4.65, 2.16], "Al6": [0.86, 4.62, 4.82], "Al9": [4.05, 3.93, 5.91], "Al10": [7.16, 5.08, 1.83], "Al11": [8.52, 2.4, 2.74], "Al12": [2.63, 0.25, 10.5], "Al14": [2.24, 7.55, 3.49], "Al15": [2.27, 0.22, 2.66], "Al16": [2.53, 3.12, 2.44], "Al19": [0.54, 5.66, 8.06], "Al20": [8.25, 10.65, 7.14], "Al21": [1.87, 3.08, 9.72], "Al24": [4.4, 6.36, 1.32], "Al28": [2.99, 9.49, 5.56], "Al30": [3.44, 5.16, 8.93], "Al31": [4.4, 8.43, 9.3], "Al35": [0.77, 8.82, 0.69], "Al37": [1.53, 8.86, 8.35], "Al43": [8.43, 5.32, 4.73], "O45": [2.48, 9.28, 3.75], "O47": [4.98, 7.77, 0.49], "O49": [2.18, 1.74, 3.49], "O50": [1.49, 4.57, 2.51], "O51": [4.34, 4.57, 7.54], "O52": [2.54, 3.88, 4.94], "O56": [7.14, 5.58, 3.53], "O60": [1.08, 0.08, 1.24], "O61": [8.57, 7.02, 4.88], "O64": [9.79, 4.67, 3.87], "O70": [10.87, 7.41, 10.23], "O72": [3.05, 7.64, 5.41], "O76": [1.85, 2.43, 0.93], "O77": [9.66, 8.96, 1.03], "O80": [1.76, 4.58, 8.7], "O81": [2.86, 6.02, 10.85], "O82": [0.46, 5.44, 6.34], "O84": [1.64, 7.76, 1.84], "O86": [1.49, 0.35, 5.58], "O87": [7.52, 7.3, 1.74], "O88": [10.23, 6.49, 1.96], "O89": [0.42, 4.61, 0.36], "O90": [8.52, 0.66, 2.61], "O93": [9.25, 1.08, 0.1], "O96": [1.38, 7.21, 7.78], "O98": [9.99, 2.88, 1.95], "O100": [2.26, 1.43, 9.17], "O104": [8.69, 4.96, 0.92], "O105": [3.0, 9.52, 7.49], "O106": [3.64, 3.75, 10.03], "O108": [2.04, 9.11, 10.02], "O109": [10.82, 10.09, 7.92], "Os110": [1.24, 6.05, 1.07]}}, {"charge": "+2", "unpaired_electrons": 3, "carriers": "on or beside the defect", "lowest_of_the_charges_tried_at_fermi_levels": "above 0.14 eV and below 1.89 eV", "formation_energy_in_r2scan_ev": 5.09, "correction_included_in_hse06_ev": 1.16, "bonds_of_the_added_Os": "O at 1.88, O at 1.89, O at 1.92, O at 1.94, O at 1.95, O at 2.16 Å", "atoms_with_most_spin": [{"atom": "Os110", "spin": 2.04}, {"atom": "O81", "spin": 0.2, "from_the_added_atom_angstrom": 1.9, "bonds": "Al at 1.77, Os at 1.94, Al at 1.98 Å"}, {"atom": "O89", "spin": 0.18, "from_the_added_atom_angstrom": 1.9, "bonds": "Al at 1.81, Os at 1.88, Al at 2.01 Å"}, {"atom": "O70", "spin": 0.16, "from_the_added_atom_angstrom": 1.9, "bonds": "Os at 1.89, Al at 1.94, Al at 2.03 Å"}], "unpaired_electrons_tried_in_either_method": [1, 3], "starts": {"HSE06": 1, "r²SCAN": 10}, "largest_force_ev_per_angstrom": 0.004, "relaxed_positions_of_atoms_that_moved_over_0.15_angstrom": {"Al2": [10.2, 4.63, 2.09], "Al6": [0.88, 4.64, 4.72], "Al10": [7.15, 5.05, 1.83], "Al11": [8.52, 2.41, 2.76], "Al12": [2.61, 0.27, 10.5], "Al14": [2.27, 7.57, 3.45], "Al15": [2.27, 0.21, 2.66], "Al16": [2.52, 3.1, 2.42], "Al20": [8.27, 10.65, 7.14], "Al21": [1.83, 3.11, 9.73], "Al24": [4.37, 6.36, 1.28], "Al28": [2.99, 9.5, 5.57], "Al31": [4.41, 8.44, 9.34], "Al35": [0.78, 8.8, 0.7], "Al37": [1.52, 8.85, 8.34], "Al43": [8.43, 5.32, 4.7], "O45": [2.5, 9.29, 3.77], "O47": [5.01, 7.78, 0.51], "O49": [2.2, 1.74, 3.5], "O50": [1.47, 4.52, 2.58], "O52": [2.55, 3.89, 4.97], "O56": [7.12, 5.58, 3.52], "O60": [1.06, 0.07, 1.25], "O61": [8.57, 7.02, 4.87], "O64": [9.77, 4.65, 3.82], "O70": [10.87, 7.41, 10.25], "O72": [3.07, 7.63, 5.41], "O76": [1.85, 2.37, 0.93], "O77": [9.67, 8.97, 1.06], "O81": [2.91, 6.0, 10.76], "O86": [1.49, 0.36, 5.58], "O87": [7.53, 7.31, 1.75], "O88": [10.21, 6.46, 1.95], "O89": [0.45, 4.52, 0.37], "O90": [8.5, 0.66, 2.63], "O93": [9.23, 1.07, 0.1], "O96": [1.38, 7.2, 7.75], "O98": [9.99, 2.85, 1.95], "O100": [2.23, 1.44, 9.16], "O104": [8.65, 4.91, 0.9], "O105": [2.98, 9.54, 7.48], "O106": [3.62, 3.69, 10.02], "O108": [2.03, 9.14, 10.0], "O109": [10.8, 10.08, 7.91], "Os110": [1.25, 6.06, 1.08]}}, {"charge": "+1", "unpaired_electrons": 2, "carriers": "on or beside the defect", "lowest_of_the_charges_tried_at_fermi_levels": "above 1.89 eV and below 2.88 eV", "formation_energy_in_r2scan_ev": 6.36, "correction_included_in_hse06_ev": 0.35, "bonds_of_the_added_Os": "O at 1.93, O at 1.95, O at 1.95, O at 1.96, O at 2.00, O at 2.31 Å", "atoms_with_most_spin": [{"atom": "Os110", "spin": 1.44}, {"atom": "O81", "spin": 0.18, "from_the_added_atom_angstrom": 1.9, "bonds": "Al at 1.75, Al at 1.92, Os at 1.95 Å"}, {"atom": "O88", "spin": 0.12, "from_the_added_atom_angstrom": 1.9, "bonds": "Al at 1.80, Al at 1.84, Os at 1.93 Å"}], "other_minima": [{"uncorrected_energy_over_this_in_hse06_ev": 0.09, "unpaired_electrons": 2}, {"uncorrected_energy_over_this_in_hse06_ev": 0.46, "unpaired_electrons": 4}], "unpaired_electrons_tried_in_either_method": [0, 2, 4], "starts": {"HSE06": 3, "r²SCAN": 16}, "largest_force_ev_per_angstrom": 0.007, "relaxed_positions_of_atoms_that_moved_over_0.15_angstrom": {"Al2": [10.24, 4.61, 2.05], "Al4": [9.22, 7.3, 0.65], "Al6": [0.91, 4.64, 4.64], "Al10": [7.17, 5.06, 1.82], "Al11": [8.53, 2.44, 2.78], "Al12": [2.59, 0.33, 10.51], "Al15": [2.25, 0.17, 2.67], "Al20": [8.27, 10.66, 7.14], "Al24": [4.36, 6.36, 1.27], "Al28": [3.0, 9.48, 5.58], "Al31": [4.38, 8.47, 9.35], "Al35": [0.77, 8.81, 0.66], "Al37": [1.52, 8.85, 8.35], "Al43": [8.45, 5.33, 4.69], "O45": [2.51, 9.25, 3.79], "O47": [5.01, 7.79, 0.51], "O49": [2.22, 1.7, 3.52], "O50": [1.45, 4.44, 2.66], "O52": [2.57, 3.88, 5.0], "O56": [7.12, 5.59, 3.52], "O60": [1.04, 0.07, 1.26], "O64": [9.76, 4.65, 3.79], "O70": [10.83, 7.51, 10.21], "O72": [3.09, 7.62, 5.48], "O76": [1.88, 2.31, 0.93], "O77": [9.65, 9.0, 1.1], "O81": [2.95, 6.02, 10.72], "O86": [1.5, 0.35, 5.58], "O87": [7.53, 7.3, 1.74], "O88": [10.21, 6.45, 1.89], "O89": [0.47, 4.42, 0.38], "O90": [8.48, 0.69, 2.64], "O93": [9.2, 1.08, 0.11], "O96": [1.38, 7.21, 7.73], "O98": [10.01, 2.81, 1.98], "O104": [8.65, 4.84, 0.89], "O105": [2.99, 9.54, 7.5], "O106": [3.6, 3.7, 10.04], "O108": [2.05, 9.18, 9.99], "O109": [10.8, 10.08, 7.9], "Os110": [1.28, 6.08, 1.04]}}, {"charge": "0", "unpaired_electrons": 3, "carriers": "on or beside the defect", "lowest_of_the_charges_tried_at_fermi_levels": "above 2.88 eV and below 4.08 eV", "formation_energy_in_r2scan_ev": 8.27, "bonds_of_the_added_Os": "O at 1.91, O at 1.95, O at 1.98, O at 2.01, O at 2.34 Å", "atoms_with_most_spin": [{"atom": "Os110", "spin": 2.23}, {"atom": "O81", "spin": 0.22, "from_the_added_atom_angstrom": 1.9, "bonds": "Al at 1.76, Al at 1.89, Os at 1.91 Å"}, {"atom": "O88", "spin": 0.14, "from_the_added_atom_angstrom": 1.9, "bonds": "Al at 1.83, Al at 1.85, Os at 1.95 Å"}, {"atom": "O70", "spin": 0.14, "from_the_added_atom_angstrom": 2.3, "bonds": "Al at 1.78, Al at 1.89, Al at 1.95, Os at 2.34 Å"}], "other_minima": [{"uncorrected_energy_over_this_in_hse06_ev": 0.02, "unpaired_electrons": 1}, {"uncorrected_energy_over_this_in_hse06_ev": 0.54, "unpaired_electrons": 1}], "unpaired_electrons_tried_in_either_method": [1, 3, 5], "starts": {"HSE06": 4, "r²SCAN": 13}, "largest_force_ev_per_angstrom": 0.011, "relaxed_positions_of_atoms_that_moved_over_0.15_angstrom": {"O70": [10.49, 8.05, 10.11], "O77": [9.42, 8.95, 1.49], "O81": [2.96, 6.19, 10.56], "O84": [1.71, 8.02, 1.67], "O89": [0.59, 4.44, 0.39], "Os110": [1.3, 6.23, 0.83]}}, {"charge": "−1", "unpaired_electrons": 2, "carriers": "on or beside the defect", "lowest_of_the_charges_tried_at_fermi_levels": "above 4.08 eV", "formation_energy_in_r2scan_ev": 11.53, "correction_included_in_hse06_ev": -0.01, "bonds_of_the_added_Os": "O at 1.95, O at 2.02, O at 2.02, O at 2.03, O at 2.46 Å", "atoms_with_most_spin": [{"atom": "Os110", "spin": 1.54}, {"atom": "O81", "spin": 0.14, "from_the_added_atom_angstrom": 2.0, "bonds": "Al at 1.73, Al at 1.82, Os at 1.95 Å"}], "other_minima": [{"uncorrected_energy_over_this_in_hse06_ev": 0.16, "unpaired_electrons": 0}], "unpaired_electrons_tried_in_either_method": [0, 2, 4], "starts": {"HSE06": 2, "r²SCAN": 13}, "largest_force_ev_per_angstrom": 0.016, "relaxed_positions_of_atoms_that_moved_over_0.15_angstrom": {"Al14": [2.16, 7.4, 3.11], "Al35": [0.44, 9.09, 0.93], "Al37": [0.66, 8.69, 8.86], "O70": [10.37, 8.15, 10.08], "O77": [9.38, 8.96, 1.52], "O81": [3.01, 6.11, 10.52], "O84": [1.71, 8.09, 1.62], "O89": [0.62, 4.43, 0.37], "O108": [1.5, 9.75, 10.08], "Os110": [1.32, 6.27, 0.81]}}]}